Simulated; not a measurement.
{"step": "chain-C6* → CCCCC* + C*", "abbreviations": {"chain-C6": "a chain of bare carbon atoms, C6"}, "face": "γ-TiAl(110)", "about": "Part of a survey of atoms and small clusters of C, B, Si and P, some with N or O, which a precursor or co-reactant might leave in the thermal atomic layer deposition of TiAl on itself. The slab was cut from the crystal at rev-vdW-DF2's lattice (a = 2.808, c = 4.064 Å), and is 8.4 Å thick, with its lowest 57% of atoms held and Al outermost. Its indices are those of the usual four-atom cell, whose a is √2 times that one. In rev-vdW-DF2 it had the lowest surface energy, by only 1 to 3%, of 8 endings of 5 low-index faces that aren't polar, each in its smallest cell, at chemical potentials midway between those of the film's equilibria with its two neighbouring solids. In rev-vdW-DF2's tests of this slab with Cl, CO and an adatom, a finer k-mesh than the energies' moved an energy of adsorption by up to 0.02 eV (1.3%), a wider cell (where the site was the same) by 0.02 eV (1.4%), and more held layers by 0.09 eV (6.0%), where the percentages are of those energies' mean size. The film is taken to be this form of the crystal, though it may grow in another, or be amorphous. The clean slab has no moment in rev-vdW-DF2, but r²SCAN+rVV10 has a magnetic state that is 5 meV an atom lower, which isn't used.", "method": "Plane-wave PAW DFT in our DFT code. rev-vdW-DF2 made the structures and vibrations, from starts that learned potentials proposed, and r²SCAN+rVV10, optB88-vdW and RPBE are single points on those structures. optB88-vdW is close kin to rev-vdW-DF2, so their agreement shows little, and RPBE has no dispersion, so it binds large fragments too weakly. A star marks what is adsorbed. Each fragment is alone in its cell on a clean face, where a film that grows is crowded and rough. Energies are electronic, with no zero-point energy unless they say so. The slab is Al48Ti36, with its lowest 48 atoms held, in a cell of 1.37 nm² by 22.5 Å, with a dipole correction. Its k-mesh is 2×2 shifted for structures and 3×3 for energies, which are extrapolated from a Gaussian smearing of 0.2 eV. Each energy had a search for lower electronic states. rev-vdW-DF2's also tested for a magnet, and the other methods have spin only where it found one. Wavenumbers are with the slab held still, so by the reduced mass the stretch of a bond to one of its atoms is too low, by up to about half where that atom is much the lighter. Reactants and products are each at their lowest found, and apart, from runs that aren't among those timed here. Atoms count as bonded within 1.22 times the sum of their covalent radii plus 0.1 Å, and hollows of different stacking aren't told apart.", "search": "The learned potential PET-MAD began 18 scans and 40 guesses with the bonds half made, and refined the lowest, which it also tried at 24 other places. Another learned potential climbed from 32 copies of the lowest tops. DFT tried 2 of the lowest paths, and a lower one may exist. Moves between sites and conformers are taken to be faster than the step. One calculator jumped between all these structures, which is the likely cause of any warning on its trajectory's energy.", "known_errors": ["Against 15 barriers of small molecules on Ru, Rh, Ir and NiAl, derived from measurements (three are those of functionals that match molecular beams, one of them RPBE), the mean absolute error was 0.41 eV (46% of the mean size) in rev-vdW-DF2, 0.50 (55%) in r²SCAN+rVV10, 0.35 (39%) in optB88-vdW and 0.16 (18%) in RPBE. On average rev-vdW-DF2 put the 7 from the gas 0.56 eV (77%) too low, the 5 splittings on the surface 0.29 eV (31%) too low and the 3 recombinations 0.28 eV (22%) too high. In rev-vdW-DF2, 29 differences between them of over 0.2 eV (0.87 on average) were 58% off, and 86% had the right sign. So rev-vdW-DF2 missed our pass mark (0.2 eV and 25%, with differences under 50% off and 85% right in sign). RPBE met it. Trends between faces are barely tested. No measured case had a halogen, a precursor or a large ligand, or was on Mo or a silicide.", "No measured case had B, Si, P, a bare cluster or a C–C scission, and the error in an energy of formation grows with each atom.", "A random 162 steps were searched again on PET-MAD alone, about three times as hard and from another seed. In rev-vdW-DF2 its top was over 0.1 eV lower (about 14% of a typical barrier) in 24, and that much higher in 11. Only 10 of the lower ones were converged saddles that lead to the products, and those were at most 0.5 eV lower.", "As a test of the program alone, VASP made r²SCAN+rVV10 single points on the same structures for 1099 steps of smaller fragments without spin. Its barriers differed from our DFT code's by a mean 0.004 eV (0.6% of their mean size), and by at most 0.03."], "outcome": "The top is a saddle that was converged on DFT's forces, with a negative curvature along its mode. DFT relaxations from its two sides gave the structures before and after it. Those could stop at 0.05 eV/Å, so either may be a shelf and no true minimum.", "top_above_the_reactants_eV": {"rev-vdW-DF2": 1.37, "r²SCAN+rVV10": 1.57, "optB88-vdW": 1.41, "RPBE": 1.46, "range": "0.20 eV, 14% of their mean size (0.20 eV without RPBE)"}, "reaction_energy_eV": {"rev-vdW-DF2": -0.26, "r²SCAN+rVV10": -0.38, "optB88-vdW": -0.24, "RPBE": -0.22, "range": "0.16 eV, 58% of their mean size (0.14 eV without RPBE)", "signs": "agree"}, "rates": {"about": "By transition-state theory, at kT/h over the highest in free energy of the top and the two sides, with no tunnelling, diffusion or count of equivalent paths. Where two fragments meet, a constant is per site, and is to be multiplied by both coverages. The adsorbate's atoms vibrate harmonically on a rigid slab, with imaginary modes and those under 50 cm⁻¹ raised to that, which understates the entropy of what is loosely bound.", "°C": [200, 300, 400], "forward": {"rev-vdW-DF2_zero_point_change_to_the_top_eV": -0.1, "rev-vdW-DF2_prefactor_over_the_top_at_300_°C_per_s": "9.5e+12", "log10_rate_constant_per_s": {"rev-vdW-DF2": [-0.7, 1.8, 3.5], "r²SCAN+rVV10": [-2.8, 0.0, 2.0], "optB88-vdW": [-1.1, 1.5, 3.2], "RPBE": [-1.6, 1.0, 2.8], "range": [2.1, 1.8, 1.5], "range_without_RPBE": [2.1, 1.8, 1.5]}}, "backward": {"rev-vdW-DF2_zero_point_change_to_the_top_eV": -0.05, "rev-vdW-DF2_prefactor_over_the_top_at_300_°C_per_s": "1.1e+13", "log10_rate_constant_per_s": {"rev-vdW-DF2": [-3.9, -0.9, 1.3], "r²SCAN+rVV10": [-7.3, -3.7, -1.2], "optB88-vdW": [-4.0, -1.0, 1.2], "RPBE": [-4.4, -1.3, 0.9], "range": [3.4, 2.8, 2.5], "range_without_RPBE": [3.4, 2.8, 2.5]}}}, "in_rev-vdW-DF2": {"apart": {"chain-C6*": "C to 2 Al and 2 Ti (×2); C to 1 Al and 1 Ti (×4)", "C*": "C to 2 Al and 2 Ti", "CCCCC*": "C to 2 Al and 2 Ti (×3); C to 2 Al and 1 Ti (×2)"}, "along_the_path": {"before": {"eV_against_the_top_on_the_structures_mesh": -0.14, "parting_C1–C2_Å": 1.51, "bonded": "C to 3 Al and 2 Ti; C to 1 Al and 2 Ti (×2); C to 1 Al and 1 Ti; C to 2 Al and 1 Ti; C to 2 Al and 2 Ti"}, "top": {"eV_against_the_top_on_the_structures_mesh": 0.0, "parting_C1–C2_Å": 1.76, "bonded": "C to 2 Al and 4 Ti; C to 2 Al and 2 Ti (×3); C to 2 Al and 1 Ti (×2)"}, "after": {"eV_against_the_top_on_the_structures_mesh": -0.97, "parting_C1–C2_Å": 2.77, "bonded": "C to 2 Al and 4 Ti; C to 2 Al and 2 Ti (×3); C to 2 Al and 1 Ti (×2)"}}, "at_the_top": {"bonds_to_the_slab_Å": {"C1–Al(s)": [2.07, 2.08], "C1–Ti(s)": [2.19, 2.23, 2.33, 2.47], "C2–Al(s)": [2.07, 2.34], "C2–Ti(s)": [2.18, 2.19], "C3–Al(s)": [2.14, 2.31], "C3–Ti(s)": [2.15], "C4–Al(s)": [1.99, 2.45], "C4–Ti(s)": [2.48, 2.5], "C5–Al(s)": [2.13, 2.24], "C5–Ti(s)": [2.19], "C6–Al(s)": [2.1, 2.12], "C6–Ti(s)": [2.13, 2.15]}, "own_bonds_Å": {"C1–C2": 1.76, "C2–C3": 1.47, "C3–C4": 1.46, "C4–C5": 1.47, "C5–C6": 1.44}, "bader_charge_e": "not given, as its basins were doubtful", "work_function_eV": {"clean": 4.29, "with_it": 4.32}, "d_band_centre_of_the_bonded_atoms_when_clean_eV": 1.13, "largest_move_of_a_slab_atom_Å": 1.2, "wavenumbers_cm-1": "120i 263 308 348 362 408 421 439 484 498 511 560 570 613 884 962 1133 1185", "structure_Å": "C1 0.00 0.00 -0.82; C2 -1.38 -0.03 0.28; C3 -2.13 1.19 0.60; C4 -1.55 2.53 0.57; C5 -2.33 3.78 0.61; C6 -1.86 5.09 0.27; Al(s) 0.17 -0.28 -2.87; Ti(s) 1.84 -1.62 -1.13; Ti(s) -1.65 -1.59 -1.22; Ti(s) 1.92 1.06 -1.23; Ti(s) -1.70 1.19 -1.51; Al(s) 0.40 -0.72 1.08; Al(s) -3.70 -0.18 0.15; Al(s) -3.94 2.51 0.03; Ti(s) -1.79 3.89 -1.51; Al(s) 0.40 2.73 0.24; Al(s) -3.94 5.25 0.11; Ti(s) -1.92 6.66 -1.17; Al(s) 0.22 5.45 0.10"}}, "notes_on_the_results": {"doubts": ["The top moves an atom of the slab by 1.2 Å, so it doesn't simply lie on the face as that was cut."]}, "run_times": ["a search for a fragment's poses with the learned potential PET-MAD (90 atoms): 861 s on 16 vCPUs (Intel Xeon).", "a search for a step's saddles with the learned potential PET-MAD (90 atoms): 836 s on 16 vCPUs (AMD EPYC).", "rev-vdW-DF2 search for a saddle and its ends in our DFT code, with the learned potential PET-MAD choosing the steps (90 atoms): 581 s on 16 vCPUs (AMD EPYC).", "rev-vdW-DF2 relaxation of a slab in our DFT code (84 atoms): 24 s on 16 vCPUs (AMD EPYC).", "rev-vdW-DF2 single point on a slab in our DFT code, with a search for lower electronic states, 3 runs (84 to 90 atoms): 16 to 433 s each on 16 vCPUs (AMD EPYC, Intel Xeon).", "r²SCAN+rVV10 single point on a slab in our DFT code, with a search for lower electronic states, 2 runs (84 to 90 atoms): 80 to 146 s each on 16 vCPUs (AMD EPYC).", "optB88-vdW single point on a slab in our DFT code, with a search for lower electronic states, 2 runs (84 to 90 atoms): 35 to 135 s each on 16 vCPUs (AMD EPYC, Intel Xeon).", "RPBE single point on a slab in our DFT code, with a search for lower electronic states, 2 runs (84 to 90 atoms): 23 to 37 s each on 16 vCPUs (AMD EPYC).", "searches for saddles and their ends with a learned potential, and not DFT (90 atoms): 31 s on one shared H100.", "rev-vdW-DF2 force constants of an adsorbate by finite differences in our DFT code (90 atoms): 675 s on 16 vCPUs (Intel Xeon)."]}